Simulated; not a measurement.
{"formula": "InGaSnO5", "space_group": "P2/m", "property": "relaxed structure and formation energy", "method": {"name": "r²SCAN", "program": "dft", "known_error": "On oxides and halides in our tests, it missed measured formation enthalpies by 0.07 eV per atom and volumes by 1% on average. Its competing phases and elements may have used any of our builds. Put on one zero, their energies agreed within 0.13 meV per atom in nine of ten, but about one magnetic run in fifty ended in another state."}, "notes": ["A learned potential took the relaxation's first steps, and DFT finished it. No distortion of lower symmetry was looked for, except any that an order of spins or orbitals brings, so the crystal may be unstable against one.", "The values with spin–orbit coupling rest on a further run, with no atom moved. All the others leave it out.", "The hull is built from a list of measured and predicted phases of these elements, in the same method. Most of those were relaxed by a learned potential and then loosely by DFT, which in a few left the potential's cell as it was.", "A label such as In1 counts that element's sites, in the structure's order.", "Our list of phases has no other structure of this formula, so none was compared.", "The relaxed crystal is itself among the listed phases, one from the Materials Project.", "The gap of an oxide of Zn, Cd, In or tetravalent Sn in r²SCAN is often half the real one."], "structure": {"cell": {"a": 10.911, "b": 3.216, "c": 11.845, "beta": 99.16}, "sites": [["In", "2m", 0.3819, 0, 0.3299], ["In", "2n", 0.3031, 0.5, 0.0766], ["Ga", "2m", 0.4008, 0, 0.8483], ["Ga", "2n", 0.0853, 0.5, 0.2645], ["Sn", "1a", 0, 0, 0], ["Sn", "1c", 0, 0, 0.5], ["Sn", "2n", 0.3095, 0.5, 0.5926], ["O", "2m", 0.0482, 0, 0.334], ["O", "2m", 0.1852, 0, 0.0271], ["O", "2m", 0.3012, 0, 0.706], ["O", "2m", 0.3091, 0, 0.4845], ["O", "2m", 0.4273, 0, 0.1503], ["O", "2n", 0.0035, 0.5, 0.1156], ["O", "2n", 0.1156, 0.5, 0.548], ["O", "2n", 0.2538, 0.5, 0.2567], ["O", "2n", 0.3721, 0.5, 0.9164], ["O", "2n", 0.4953, 0.5, 0.636]], "relaxed_in": "r²SCAN", "before_relaxation": {"source": "a calculated one from the Materials Project", "space_group": "P2/m", "cell": {"a": 11.055, "b": 3.26, "c": 12.018, "beta": 99.06}, "sites": [["In", "2m", 0.3817, 0, 0.3288], ["In", "2n", 0.3034, 0.5, 0.0769], ["Ga", "2m", 0.4003, 0, 0.8483], ["Ga", "2n", 0.0852, 0.5, 0.2633], ["Sn", "1a", 0, 0, 0], ["Sn", "1c", 0, 0, 0.5], ["Sn", "2n", 0.3113, 0.5, 0.5929], ["O", "2m", 0.0489, 0, 0.3335], ["O", "2m", 0.185, 0, 0.0308], ["O", "2m", 0.3012, 0, 0.7062], ["O", "2m", 0.3135, 0, 0.4857], ["O", "2m", 0.4275, 0, 0.1488], ["O", "2n", 0.0009, 0.5, 0.1156], ["O", "2n", 0.1164, 0.5, 0.547], ["O", "2n", 0.2542, 0.5, 0.2569], ["O", "2n", 0.3703, 0.5, 0.9159], ["O", "2n", 0.4966, 0.5, 0.6394]]}}, "values": {"formation_energy_eV_per_atom": -1.918, "energy_above_hull_meV_per_atom": 15, "cohesive_energy_eV_per_atom": 4.76, "band_gap_eV": 2.21, "gap_is_direct": true, "least_direct_gap_eV": 2.21, "density_g_per_cm3": 6.2, "volume_Å3_per_atom": 12.82, "magnetic_order": "none", "formation_energy_with_spin_orbit_eV_per_atom": -1.914, "band_gap_with_spin_orbit_eV": 2.21, "least_direct_gap_with_spin_orbit_eV": 2.21, "dimensions_of_bonding": 3, "is_polar": false, "nearest_neighbours_Å": {"Ga–O": 1.84, "Sn–O": 1.99, "In–O": 2.08}, "neighbours": {"In1 and In2": "6 O at 2.08 to 2.28 Å [InO₆ octahedron, angles 81 to 101°]", "Ga1 and Ga2": "4 O at 1.84 to 1.88 Å [GaO₄ tetrahedron, angles 104 to 121°]", "Sn1, Sn2 and Sn3": "6 O at 1.99 to 2.11 Å [SnO₆ octahedron, angles 78 to 103°]", "O1": "2 Ga at 1.88 Å (118° apart) and 1 Sn at 2.11 Å", "O2 and O10": "1 Sn at 1.99 to 2.01 Å and 2 In at 2.08 to 2.09 Å", "O3 and O6": "1 Ga at 1.84 to 1.85 Å and 2 Sn at 2.11 Å", "O4": "2 Sn at 2.06 Å and 1 In at 2.11 Å", "O5 and O8": "1 Ga at 1.86 to 1.87 Å and 3 In at 2.19 to 2.28 Å", "O7": "3 Sn (2 at 2.07 and 1 at 2.10 Å)", "O9": "2 Ga at 1.85 Å (121° apart) and 1 In at 2.15 Å"}, "shortest_distances_of_other_pairs_Å": {"In–In": 3.22, "Ga–Ga": 3.22, "Sn–Sn": 3.22, "In–Ga": 3.42, "Ga–Sn": 3.43, "In–Sn": 3.66}, "lowest_mixture_of_other_formulas": [{"formula": "InGaO3", "space_group": "P6_3/mmc", "share_of_atoms": 0.625, "formation_energy_eV_per_atom": -1.971, "structure_is_from": "the Materials Project"}, {"formula": "SnO2", "space_group": "P4_2/mnm", "share_of_atoms": 0.375, "formation_energy_eV_per_atom": -1.869, "structure_is_from": "the Materials Project"}], "energy_above_that_mixture_meV_per_atom": 15}, "notes_on_the_results": {"notes": ["Through its 6 O, In1 shares edges with 4 In, and corners with 3 Ga and 4 Sn. Through its 6 O, In2 shares edges with 4 In, and corners with 5 Ga and 2 Sn. Through its 4 O, Ga1 shares corners with 5 In, 2 Ga (Ga–O–Ga 121°) and 2 Sn. Through its 4 O, Ga2 shares corners with 3 In, 2 Ga (Ga–O–Ga 118°) and 4 Sn. Through its 6 O, Sn1 shares edges with 2 Sn, and corners with 4 In and 4 Ga. Through its 6 O, Sn2 shares edges with 2 Sn, and corners with 4 Ga and 4 Sn (Sn–O–Sn 128°). Through its 6 O, Sn3 shares edges with 2 Sn, and corners with 4 In, 2 Ga and 2 Sn (Sn–O–Sn 128°).", "The formation energy is relative to tetragonal In, α-Ga, grey Sn and O₂ molecules.", "No moments survive from a start with parallel spins.", "The band gap is direct, at Γ."]}, "run_times": {"relaxation_and_ground_state": ["The learned potential PET-MAD, first guess at the structure, which DFT may not use (32 atoms): 11 s on 4 vCPUs (AMD EPYC).", "r²SCAN single point, 2 runs (32 atoms): 11 s (24 k-points, spin-polarised) and 12 s (108 k-points) on 16 vCPUs (AMD EPYC).", "r²SCAN single point (32 atoms, 18 k-points): 14 s on 4 vCPUs (AMD EPYC).", "r²SCAN relaxation (32 atoms, 24 k-points, 5 steps): 11 s on 16 vCPUs (AMD EPYC).", "r²SCAN single point with band energies, 2 runs (32 atoms, 24 k-points): 8 s (bands at 25 k-points) and 15 s (bands at 71 k-points) on 16 vCPUs (AMD EPYC).", "r²SCAN+SOC single point with band energies (32 atoms, 18 k-points, bands at 12 k-points): 31 s on 16 vCPUs (AMD EPYC).", "Together these used 25 vCPU-minutes."]}}